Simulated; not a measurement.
{"formula": "NbFeSb", "space_group": "F-43m", "property": "sound speeds, the Debye temperature, and rough estimates of the thermal conductivity", "method": {"name": "Christoffel's equation for sound, starting from the crystal as relaxed in vdW-DF-cx", "program": "VASP 6.6.1", "run_in": "vdW-DF-cx", "by_quantity": ["Debye temperature, longitudinal speed of sound, transverse speed of sound: vdW-DF-cx, from the elastic constants"], "in_general": "The elastic constants, from strained cells in the ground state's own method, give the speeds and the Debye temperature. Cahill's model gives the conductivity of a glass, and Slack's formula a rough one for the crystal, with no scattering calculated and the anharmonicity guessed from Poisson's ratio. In our test on 51 measured crystals, with r²SCAN's elastic constants, Slack's was typically off by a factor of 2.6, either way. The ground state's own program gives the stresses. Our own scripts fit the elastic constants to them, and apply the published formulas."}, "values": {"longitudinal_sound_speed_of_a_polycrystal_in_km/s": 5.8, "shear_sound_speed_of_a_polycrystal_in_km/s": 3.12, "Debye_mean_of_the_sound_speeds_in_km/s": 3.47, "highest_sound_speed_in_any_direction_in_km/s": 6.2, "lowest_sound_speed_in_any_direction_in_km/s": 2.81, "acoustic_impedance_of_a_polycrystal_in_MRayl": 50.8, "Debye_temperature_from_the_elastic_constants_in_K": 401, "least_lattice_thermal_conductivity_at_300_K_by_Cahill's_model_in_W/(m_K)": 0.89, "lattice_thermal_conductivity_at_300_K_by_Slack's_formula_in_W/(m_K)": 24.4}, "structure": {"cell": {"a": 5.9}, "sites": [["Nb", "4a", 0, 0, 0], ["Fe", "4c", 0.25, 0.25, 0.25], ["Sb", "4b", 0.5, 0.5, 0.5]], "relaxed_in": "vdW-DF-cx", "starting_structure": "a calculated one from the Materials Project"}, "notes_on_the_results": {"notes": ["Sound, from the elastic constants by VASP's vdW-DF-cx: in a polycrystal 5.80 km/s lengthwise and 3.12 in shear, from a bulk modulus of 181 GPa, a shear modulus of 85.4 GPa and a density of 8.75 g/cm³. Its acoustic impedance is 50.8 MRayl.", "The three waves' speeds in km/s are 6.20, 2.81 and 2.81 along a. Over all directions they range from 2.81 to 6.20.", "Debye temperature: 401 K, from a mean speed of 3.47 km/s, which is over the single crystal's directions and weights the slowest waves most.", "Cahill's model gives 0.89 W/(m K) at 300 K for the conductivity that its lattice would have as a glass, which is roughly the least that it could have.", "Slack's formula gives 24 W/(m K) at 300 K, for 3 atoms in the primitive cell and a Grüneisen parameter of 1.75, which is only guessed from Poisson's ratio, 0.30. No scattering of phonons was calculated."]}, "run_times": {"this_calculation": ["The learned potential PET-OMat, finite-difference Hessian to precondition DFT's relaxation, 2 runs (3 atoms): 10 to 11 s each on 4 vCPUs (AMD EPYC).", "VASP, vdW-DF-cx relaxation in a fixed cell for the elastic constants, 2 runs (3 atoms, 1,024 k-points, 3 steps): 2.2 to 2.4 min each on 16 vCPUs (AMD EPYC).", "Together these used 75 vCPU-minutes."]}}